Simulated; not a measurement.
{"formula": "CdAs2", "space_group": "P2_1/c", "property": "spin–orbit splittings at the band edges", "method": {"name": "r²SCAN with spin–orbit coupling", "program": "dft", "known_error": "In our tests on 11 semiconductors with no atom heavier than tellurium, r²SCAN's split-off energies were typically 5% under the measured ones (in Carrier and Wei, arXiv:cond-mat/0403409), while its gaps are usually too narrow, and its spin splittings have had only one test against measurement (Sakano et al., arXiv:1205.3005)."}, "notes": ["The bands, and so the gap, were made self-consistent with spin–orbit coupling, with no atom moved.", "The crystal has an inversion, which with time reversal keeps every level twofold, so no band's spins are split."], "caution": "The crystal's structure or ground state is in some doubt; see the notes after the results.", "values": {"r²SCAN_gap_without_the_coupling_eV": 0.26, "r²SCAN_gap_with_the_coupling_eV": 0.25, "valence_top_at": "Γ", "conduction_bottom_at": "Γ", "valence_spin_splitting_meV": 0, "valence_spin_splitting_coefficient_α_eV_Å": 0, "conduction_spin_splitting_meV": 0, "conduction_spin_splitting_coefficient_α_eV_Å": 0}, "measured": ["Measured on CdAs2 (I4122): band gap 1.0 eV (approximate value, crystalline).", "Measured on CdAs2 (tetragonal, I4122): band gap 1.0 eV."], "structure": {"cell": {"a": 9.915, "b": 7.981, "c": 8.391, "beta": 102.24}, "sites": [["Cd", "4e", 0.0718, 0.2465, 0.3889], ["Cd", "4e", 0.3924, 0.6008, 0.2264], ["As", "4e", 0.0872, 0.7396, 0.9001], ["As", "4e", 0.2359, 0.5162, 0.4412], ["As", "4e", 0.2476, 0.5083, 0.9283], ["As", "4e", 0.3741, 0.567, 0.7145]], "relaxed_in": "r²SCAN+rVV10", "starting_structure": "a guess, made by putting other elements into another crystal's structure, and relaxing or resizing it with learned potentials"}, "ground_state": {"method": "r²SCAN+rVV10", "program": "dft", "energy_above_hull_meV_per_atom": 24, "magnetic_order": "none"}, "notes_on_the_results": {"notes": ["Without the coupling, neither edge is a threefold level that lies clear of the other bands, so no split-off energy is given.", "The remaining notes are on the crystal's structure and ground state.", "The crystal lies 24 meV per atom above another structure of this formula, one from the Materials Project in space group I4_122.", "In r²SCAN+rVV10, a gap as narrow as this crystal's is often half the real one, or less."]}, "run_times": {"this_property": ["r²SCAN single point (24 atoms, 18 k-points): 31 s on 4 vCPUs (AMD EPYC).", "r²SCAN single point (24 atoms, 60 k-points): 23 s on 16 vCPUs (AMD EPYC).", "r²SCAN single point with band energies, 2 runs (24 atoms, 40 k-points): 22 s (bands at 20 k-points) and 44 s (bands at 96 k-points) on 16 vCPUs (AMD EPYC).", "r²SCAN+SOC single point with band energies (24 atoms, 24 k-points, with a search for the band edges over many further k-points): 62 s on 16 vCPUs (AMD EPYC).", "Together these used 42 vCPU-minutes."]}}